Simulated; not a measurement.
{"material": "amorphous As₂₈Sb₆Te₅₂Se₁₄", "family": "selector and phase-change alloys", "design": {"base": "Te", "second": "As", "second_percent": 28, "third": "Se", "third_percent": 14, "fourth": "Sb", "fourth_percent": 6}, "nominal_atomic_percent": {"As": 28.0, "Sb": 6.0, "Se": 14.0, "Te": 52.0}, "method": "A learned potential (a NEP) cooled 6 melts of about 100 atoms (starting temperature 1200 K) at 0.7 K/ps, under 0.3 GPa, and another, PET-MAD, annealed them. r²SCAN+rVV10 then relaxed each glass's atoms and volume at 0 K. The melts were cooled under a load, which was chosen to bring six trial glasses near their measured densities. So fast a quench leaves more disorder than a real glass has, and the composition may really crystallise or unmix. VASP then calculated the cells in r²SCAN+rVV10 at one k-point, without spin. A cell counts as relaxed if no force is over 0.15 eV/Å. A learned potential proposes how the ions follow a strain or a field, and directions in which it slides are pinned. That can leave one cell's modulus a fifth too high. The moduli are Voigt's averages, an upper bound. Neighbours are counted within 0.4 Å of the sum of their covalent radii but not across four-membered rings, and their means are over the atoms. The mean bond length averages each kind of bond's median. The formation energy is from the elements' crystals and molecules, whose runs had their own cutoff and k-meshes, with no correction. The electrons' responses are plain r²SCAN's. The spectrum is of independent electrons on a finer mesh, with the empty bands raised by HSE06's shift. Tauc's line is fitted where α is 100,000 to 400,000 per cm. The index is at 1550 nm, from that spectrum alone. The index leaves out the defects' absorption, below the Tauc gap or under 0.25 eV in r²SCAN. A nearly gapless cell's index can be a fifth from the others'.", "check_against_measurements": {"summary": "Against measurements on chalcogenide films and glasses, this method's mean error, and its root-mean-square error in a change, were: density 3% low and 4% (32 cases, and 1 with no value); Young's modulus 14% low and 20% (32 cases); index 7% high and 11% (18 cases); dielectric constant κ 4% high and 24% (8 cases, and 2 with no value); Tauc gap 22% low and 29% (27 cases). Over amorphous materials of all sorts, they were 1% high and 2% for 50 bond lengths, and 1% high and 13% for 53 coordination numbers. Between like materials the Tauc gap did no better than predicting no change. There were too few cases to judge dielectric constant κ. No formation energy or thermal conductivity was compared.", "properties": {"density": {"bar": "met", "least_change_taken_as_resolved": "10%"}, "Young's modulus": {"bar": "missed, with an error in a change of 20%, against a bar of 13% and 44% for predicting no change", "least_change_taken_as_resolved": "22%"}, "refractive index": {"bar": "missed, with an error in a change of 11%, against a bar of 3.5% and 22% for predicting no change", "least_change_taken_as_resolved": "13%"}, "mean bond length": {"bar": "missed, with an error in a change of 2.7% among films, against a bar of 2% and 22% for predicting no change", "least_change_taken_as_resolved": "4%"}, "mean coordination number": {"bar": "missed, with an error in a change of 13% (15% among films), against a bar of 10% and 69% for predicting no change", "least_change_taken_as_resolved": "17%"}}, "failed": {"Tauc gap, between like materials": "an error in a change of 29%, against a bar of 9% and 24% for predicting no change"}}, "remarks": ["Tauc's line is fitted to the cells' mean r²SCAN spectrum of independent electrons, raised by that much, where α is 100,000 to 400,000 cm⁻¹."], "density_g_per_cm3": {"mean": 5.257, "standard_error": 0.035, "cells": 6}, "youngs_modulus_gpa": {"mean": 17.467, "standard_error": 0.59, "cells": 6}, "refractive_index": {"mean": 3.881, "standard_error": 0.043, "cells": 4}, "static_dielectric_constant": {"mean": 22.303, "standard_error": 0.126, "cells": 2}, "tauc_gap_ev": {"mean": 0.918, "standard_error": 0.028, "cells": 4}, "mean_coordination": {"mean": 2.397, "standard_error": 0.006, "cells": 6}, "mean_bond_length_angstrom": {"mean": 2.66, "standard_error": 0.003, "cells": 6}, "formation_energy_ev_per_atom": {"mean": 0.068, "standard_error": 0.003, "cells": 6}, "reuss_lower_bound_on_youngs_modulus_gpa": 15.054, "neighbours": {"As": {"As": {"number": 0.738, "median_distance_angstrom": 2.496}, "Se": {"number": 0.595, "median_distance_angstrom": 2.415}, "Te": {"number": 1.655, "median_distance_angstrom": 2.654}}, "Sb": {"As": {"number": 0.028, "median_distance_angstrom": 2.677}, "Se": {"number": 1.361, "median_distance_angstrom": 2.639}, "Te": {"number": 1.722, "median_distance_angstrom": 2.898}}, "Se": {"As": {"number": 1.19, "median_distance_angstrom": 2.415}, "Sb": {"number": 0.583, "median_distance_angstrom": 2.639}, "Te": {"number": 0.179, "median_distance_angstrom": 2.602}}, "Te": {"As": {"number": 0.891, "median_distance_angstrom": 2.654}, "Sb": {"number": 0.199, "median_distance_angstrom": 2.898}, "Se": {"number": 0.048, "median_distance_angstrom": 2.602}, "Te": {"number": 0.974, "median_distance_angstrom": 2.816}}}, "spectrum": {"note": "Near and below the gap it includes the defect states that so fast a quench leaves.", "photon_energy_ev": [0.4, 0.9, 1.4, 1.9, 2.4, 2.9, 3.4, 3.9], "epsilon_2": [0.0, 0.317, 5.607, 11.984, 15.318, 15.665, 14.112, 12.217]}, "notes_on_the_results": {"remarks": ["Cell 2 gave no response to a field. The electrons didn't reach self-consistency.", "Cell 3 gave no response to a field. The electrons didn't reach self-consistency.", "HSE06's highest filled and lowest empty levels at Γ, which may be a defect's, lie 1.04, 1.03, 0.99, 1.10 eV apart in the cells. It puts the six levels on each side of the gap 0.36 eV further apart, on average, than r²SCAN does.", "The cells' own indices are 3.972, 3.907, 3.874, 3.766, and those cells' mean density is 5.215 g/cm³."]}, "run_times": ["melt and quench on a learned NEP in LAMMPS, and an anneal on PET-MAD-S 1.6, 6 runs (100 atoms): 967 to 1,066 s each on 4 vCPUs (AMD EPYC).", "r²SCAN+rVV10 relaxation in VASP, 6 runs (100 atoms): 1,178 to 3,020 s each on 16 vCPUs (AMD EPYC).", "r²SCAN response to a field in VASP, 2 runs (100 atoms): 3,425 to 3,476 s each on 16 vCPUs (AMD EPYC).", "r²SCAN+rVV10 force constants in VASP, 2 runs (100 atoms): 484 to 737 s each on 16 vCPUs (Intel Xeon).", "r²SCAN+rVV10 elastic constants in VASP, 6 runs (100 atoms): 1,196 to 1,470 s each on 16 vCPUs (AMD EPYC, Intel Xeon).", "HSE06 levels in VASP, 4 runs (100 atoms): 169 to 237 s each on 16 vCPUs (AMD EPYC, Intel Xeon).", "r²SCAN optical spectrum in VASP, 4 runs (100 atoms): 438 to 747 s each on 16 vCPUs (AMD EPYC, Intel Xeon).", "r²SCAN response to a field in VASP, with no result, 2 runs: 9,753 to 11,900 s each on 16 vCPUs (AMD EPYC)."]}